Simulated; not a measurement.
{"formula": "Ca5Ga4", "space_group": "C2/m", "property": "relaxed structure and formation energy", "method": {"name": "r²SCAN", "program": "dft", "known_error": "On alloys and other crystals with few anions or none in our tests, it missed measured formation enthalpies by 0.05 eV per atom and volumes by 1.5% on average. Its competing phases and elements may have used any of our builds. Put on one zero, their energies agreed within 0.13 meV per atom in nine of ten, but about one magnetic run in fifty ended in another state."}, "notes": ["A learned potential took the relaxation's first steps, and DFT finished it. No distortion of lower symmetry was looked for, except any that an order of spins or orbitals brings, so the crystal may be unstable against one.", "The hull is built from a list of measured and predicted phases of these elements, in the same method. Most of those were relaxed by a learned potential and then loosely by DFT, which in a few left the potential's cell as it was.", "The states at the Fermi level are averaged over about 0.1 eV.", "A label such as Ca1 counts that element's sites, in the structure's order.", "The formation energy is relative to fcc Ca and α-Ga.", "Our list of phases has no other structure of this formula, so none was compared."], "structure": {"cell": {"a": 10.818, "b": 4.682, "c": 10.561, "beta": 113.33}, "sites": [["Ca", "2a", 0, 0, 0], ["Ca", "4i", 0.1061, 0, 0.398], ["Ca", "4i", 0.246, 0, 0.8268], ["Ga", "4i", 0.3954, 0, 0.3832], ["Ga", "4i", 0.4464, 0, 0.1702]], "relaxed_in": "r²SCAN", "before_relaxation": {"source": "a calculated one from the Alexandria database", "space_group": "C2/m", "cell": {"a": 11.006, "b": 4.649, "c": 10.607, "beta": 112.92}, "sites": [["Ca", "2a", 0, 0, 0], ["Ca", "4i", 0.1069, 0, 0.3976], ["Ca", "4i", 0.2445, 0, 0.8258], ["Ga", "4i", 0.3942, 0, 0.3852], ["Ga", "4i", 0.4491, 0, 0.1701]]}}, "values": {"formation_energy_eV_per_atom": -0.466, "energy_above_hull_meV_per_atom": 33, "cohesive_energy_eV_per_atom": 2.89, "band_gap_eV": 0.0, "states_at_fermi_level_per_eV_per_atom": 0.58, "unenhanced_sommerfeld_coefficient_mJ_per_K2_per_mol_of_atoms": 1.36, "density_g_per_cm3": 3.24, "volume_Å3_per_atom": 27.28, "magnetic_order": "none", "dimensions_of_bonding": 3, "is_polar": false, "nearest_neighbours_Å": {"Ga–Ga": 2.52, "Ca–Ga": 3.14}, "neighbours": {"Ca1": "4 Ga at 3.14 Å and 8 Ca (4 at 3.52, 2 at 3.78 and 2 at 3.89 Å)", "Ca2": "7 Ga at 3.20 to 3.31 Å and 5 Ca at 3.60 to 3.89 Å", "Ca3": "6 Ga at 3.14 to 3.41 Å and 4 Ca (2 at 3.52, 1 at 3.60 and 1 at 3.78 Å)", "Ga1": "2 Ga at 2.52 and 2.60 Å (116° apart) and 7 Ca at 3.17 to 3.29 Å", "Ga2": "1 Ga at 2.52 Å and 8 Ca at 3.14 to 3.41 Å"}, "lowest_mixture_of_other_formulas": [{"formula": "Ca8Ga7", "space_group": "P2_13", "share_of_atoms": 0.88, "formation_energy_eV_per_atom": -0.519, "structure_is_by_analogy": true}, {"formula": "Ca28Ga11", "space_group": "Imm2", "share_of_atoms": 0.12, "formation_energy_eV_per_atom": -0.362, "structure_is_from": "the Materials Project"}], "energy_above_that_mixture_meV_per_atom": 33}, "notes_on_the_results": {"notes": ["The relaxed crystal is itself among the listed phases, one from Alexandria.", "No moments survive from a start with parallel spins."]}, "run_times": {"relaxation_and_ground_state": ["The learned potential PET-MAD, first guess at the structure, which DFT may not use (9 atoms): 15 s on 4 vCPUs (Intel Xeon).", "r²SCAN single point, 3 runs (9 atoms): from 11 s (128 k-points, light settings) to 21 s (128 k-points, spin-polarised, light settings) on 4 vCPUs (AMD EPYC), summing to 53 s.", "r²SCAN single point (9 atoms, 450 k-points): 12 s on 16 vCPUs (AMD EPYC).", "r²SCAN relaxation (9 atoms, 180 k-points, 6 steps): 13 s on 16 vCPUs (AMD EPYC).", "r²SCAN single point with band energies (9 atoms, 200 k-points, bands at 278 k-points): 17 s on 16 vCPUs (AMD EPYC).", "Together these used 16 vCPU-minutes."]}}